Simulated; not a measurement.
{"formula": "Bi", "space_group": "R-3m", "property": "relaxed structure and ground state", "method": {"name": "PBE", "program": "dft", "in_general": "The crystal is relaxed with density functional theory in a plane-wave PAW code, using PBE, a GGA functional, with spin. DFT starts from a learned potential's guess (PET-MAD or PET-OMat) where that lies near the starting structure, and from the starting structure too where the guess goes far. A few collinear magnetic orders are tried wherever a moment survives, and the relaxation keeps the starting symmetry unless such an order lowers it. All this is at 0 K, for perfectly ordered crystals, without zero-point energy, spin–orbit coupling, a Hubbard U or long-range dispersion forces."}, "values": {"volume_Å3_per_atom": 36.93, "density_g_per_cm3": 9.4, "formation_energy_eV_per_atom": 0.0, "band_gap_eV": 0.0, "magnetic_order": "none"}, "structure": {"cell": {"a": 4.581, "c": 12.191}, "sites": [["Bi", "6c", 0, 0, 0.2335]], "relaxed_in": "PBE", "starting_structure": "a measured one from the Crystallography Open Database", "before_relaxation": {"space_group": "R-3m", "cell": {"a": 4.546, "c": 11.862}, "sites": [["Bi", "6c", 0, 0, 0.2339]]}}, "measured": ["Measured at 298 K: a = 4.546 Å and c = 11.862 Å (Schiferl and Barrett, Journal of Applied Crystallography, 1969; COD 9009658). The relaxed volume is 4.4% larger. In the measured cell, the relaxed fractional coordinates put every atom within 0.01 Å of its measured place."], "notes_on_the_results": {"notes": ["Relaxed Bi: space group R-3m, 2 atoms in the primitive cell, 36.93 Å³ per atom, 9.40 g/cm³", "Neighbours: Bi has 6 Bi (3 at 3.11 and 3 at 3.59 Å) [octahedron, uneven bonds, angles 79 to 95°].", "The strongest bonds, judged by their lengths, form layers, and the shortest contact between those is Bi–Bi at 3.59 Å.", "Formation energy: 0.000 eV per atom, from rhombohedral Bi (space group R-3m).", "Magnetism: no moments survive from a start with parallel spins.", "Band gap (PBE): none, as the valence and conduction bands overlap, by at least 0.38 eV. The density of states at the Fermi level, averaged over about 0.1 eV, is 0.11 per eV per atom."]}, "run_times": {"this_calculation": ["PBE single point (2 atoms, 5×5×5 k-mesh, spin-polarised): 4 s on 4 vCPUs (AMD EPYC).", "PBE relaxation, 2 runs (2 atoms): 8 s (11×11×11 k-mesh, 8 steps) and 13 s (15×15×15 k-mesh, 6 steps) on 4 vCPUs (AMD EPYC).", "PBE single point with band energies, 4 runs (2 atoms, 9×9×9 k-mesh): from 4 s (bands at 54 k-points) to 9 s (bands at 1,026 k-points) on 4 vCPUs (Intel Xeon), summing to 26 s.", "Together these used 3.4 vCPU-minutes."]}}